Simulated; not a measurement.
{"formula": "GeSi3O8", "space_group": "P3_221", "property": "point defect", "of": {"defect": "P on Si's site", "site": ["Si", "3a", 0.7296, 0, "2/3"]}, "method": {"name": "HSE06 supercell at one k-point, with the atoms held where r²SCAN left them after a search in PBEsol, and corrected for its size", "program": "VASP 6.6.1, with our DFT code for the band gap and the permittivities, and pydefect 0.10.1 for the correction", "known_error": "Twenty donors' levels were 0.13 eV from measured ones on average, but the eight deeper than 0.1 eV were 0.3 off and the worst 1.2."}, "notes": ["Charges from +1 to −1 were calculated, in a supercell of 72 atoms whose images lie 9.9 Å apart. There, at one mean-value k-point, away from Γ, VASP relaxed eleven defect structures with PBEsol, and then, with r²SCAN, the best at each charge that the defect held. A relaxation stops, often at its first step in the second functional, once it is predicted to gain under 4 meV more in the first or 8 meV in the second, and that gain is counted. One that runs out of steps may have up to 50 meV left. The size correction (after Kumagai and Oba) uses a static permittivity of 4.7 to 5.0 by axis. Of two sites it is on the one that is lowest at a charge of +1, by 0.08 eV in PBEsol. Its other charges were started only there, and on another site its levels may differ.", "Only the nearest neighbours are listed, so longer bonds may be left out.", "The remaining notes are on the crystal's structure and ground state.", "The gap in r²SCAN is typically 20 to 30% too narrow, by our tests."], "caution": "Some of these results are doubtful; see the notes after them.", "structure": {"cell": {"a": 9.877, "c": 5.465}, "sites": [["Ge", "3a", 0.2359, 0, "2/3"], ["Si", "3a", 0.7296, 0, "2/3"], ["Si", "6c", 0.232, 0.5026, 0.6811], ["O", "6c", 0.0582, 0.8527, 0.5585], ["O", "6c", 0.0658, 0.3701, 0.5717], ["O", "6c", 0.1408, 0.7072, 0.2306], ["O", "6c", 0.2095, 0.6407, 0.7957]], "relaxed_in": "r²SCAN", "starting_structure": "an ordered model of a disordered alloy, made by putting other elements into a structure from the Materials Project or the Crystallography Open Database and relaxing it with the learned potential PET-OMat"}, "values": {"host_band_gap_eV": 6.97, "stable_charges": [1, -1], "transition_levels": [{"charges": "+1/-1", "above_valence_band_eV": 5.23, "below_conduction_band_eV": 1.74}]}, "ground_state": {"method": "r²SCAN", "program": "our DFT code", "energy_above_hull_meV_per_atom": 22, "magnetic_order": "none"}, "notes_on_the_results": {"notes": ["VASP then ran HSE06 on three of the defect's structures and on the perfect cell, with the atoms held. Those are the states that were stable in r²SCAN or might become so, and the hybrid hasn't tested any other charge. The valence-band top is the perfect cell's highest level, moved by r²SCAN's step from its k-point to the true top, and the gap of 7.0 eV is HSE06's by our DFT code.", "As the Fermi level rises through the gap, the defect's charge goes from +1 to −1. (+1/−1) lies 5.23 eV above the valence-band top and 1.74 eV below the conduction-band bottom. It takes more than one electron at once (negative U), and there the charge 0 lies 0.37 eV higher.", "Counting from the valence-band top, the study from r²SCAN's energies, in the same gap, has (+1/−1) at 5.17 eV.", "At a charge of +1, it has 4 O at 1.53 Å, where Si had 4 O at 1.62 Å. At a charge of −1, it has 4 O at 1.54 Å, where Si had 4 O at 1.62 Å, and lies 0.3 Å off the site, and 2 O atoms have moved 1.7 to 2.0 Å off their sites.", "HSE06 often makes so wide a gap too narrow, by a few tenths of an eV or, in the widest, by over 2 eV, so levels may lie further from one edge or both than is given, and one just inside the true gap may be missed."]}, "run_times": {"this_property": ["Our DFT code, r²SCAN single point (36 atoms, 36 k-points): 25 s on 4 vCPUs (AMD EPYC).", "Our DFT code, HSE06 single point with band energies (36 atoms, 16 k-points, bands at 1 k-point): 73 s on 16 vCPUs (AMD EPYC).", "Our DFT code, r²SCAN single point with band energies (36 atoms, 45 k-points, bands at 4 k-points): 38 s on 4 vCPUs (AMD EPYC).", "Our DFT code, r²SCAN DFPT Γ-point phonons, permittivity and Born charges with their ground state (36 atoms, 36 k-points, 36-point k-mesh for the density and further k-points of its own for the field's response): 1.9 min on 16 vCPUs (AMD EPYC).", "pydefect, finite-size charge corrections, 12 runs: 2 to 3 s each on 4 vCPUs (AMD EPYC), summing to 30 s.", "Its runs, timed or not, include those on the perfect crystal, and the semilocal search for the defect's structures."]}}